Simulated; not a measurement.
{"formula": "KBaUCl6", "space_group": "P-31c", "property": "refractive index and optical absorption", "method": {"name": "r²SCAN+U by independent particles, moved to HSE06's gap, without excitons, local fields, phonons or spin–orbit coupling", "program": "dft", "known_error": "We have no test on magnets, and in our tests on 54 other crystals with direct gaps over 1.2 eV, it missed the refractive index measured below the gap by 3% on average."}, "notes": ["In a magnet one shift for all transitions is crude, and those within an ion's own shell, which colour many such crystals, are missing. With uranium, spin–orbit coupling could lower the edge by anything from almost nothing to about 1.2 eV, and no value from this spectrum is corrected for that. If p, d or f levels of uranium form a band edge, spin–orbit coupling mixes them, which can brighten a weak or forbidden transition, though not one that parity forbids. r²SCAN+U misplaces the f levels of uranium, so the transitions from or to them are unreliable.", "Spin–orbit coupling, which is left out, splits a partly filled f shell, and may change the gap and this spectrum markedly.", "The onsets share the error of HSE06's gap. We have no test on such magnets, and in our tests on four magnetic dioxides of actinides HSE06 missed the measured gap by 0.3 eV on average.", "The remaining notes are on the crystal's structure and ground state.", "The ground state's moments on uranium are the spins alone, without the orbital moments that spin–orbit coupling brings. The real moments on uranium, and their order, may be quite different, or they may vanish.", "In our tests on UO₂, CeO₂ and CeF₃, the gap in r²SCAN+U was about 1 to 3 eV too narrow (against the measured gaps in Chen and Kaltsoyannis, J. Phys. Chem. C 126, 11426, 2022; Lukens et al., Chemical Science, 2023; and Itoh et al., Journal of Luminescence, 2009).", "With spin–orbit coupling a gap in r²SCAN+U is usually too narrow, so it needn't be nearer the real one than the gap without.", "r²SCAN+U can choose the wrong magnetic order, or give one to a crystal that really has none."], "caution": "The crystal's structure or ground state is in some doubt; see the notes after the results.", "values": {"refractive_index_at_long_wavelengths": 1.65, "electronic_permittivity": 2.71, "refractive_index_at_589_nm": 1.68, "refractive_index_at_589_nm_by_polarisation": {"across c": 1.69, "along c": 1.65}, "birefringence_at_long_wavelengths": 0.038, "birefringence_at_589_nm": 0.042, "abbe_number": 22, "onset_of_direct_absorption_at_1_per_μm_eV": 3.22, "onset_above_band_gap_eV": 0.01, "onset_of_direct_absorption_at_10_per_μm_eV": 3.58, "direct_absorption_at_589_nm_per_μm": 0, "efficiency_of_an_ideal_solar_cell_0.5_μm_thick_by_direct_absorption_percent": 2.4}, "structure": {"cell": {"a": 7.757, "c": 12.423}, "sites": [["K", "2b", 0, 0, 0], ["Ba", "2c", "1/3", "2/3", 0.25], ["U", "2d", "2/3", "1/3", 0.25], ["Cl", "12i", 0.0294, 0.3699, 0.6283]], "relaxed_in": "r²SCAN+U (U = 1 eV on uranium)", "starting_structure": "a calculated one from the Alexandria database"}, "ground_state": {"method": "r²SCAN+U", "program": "dft", "energy_above_hull_meV_per_atom": 79, "magnetic_order": "ferromagnetic", "kind_of_order_is_decided_in_this_method": false}, "notes_on_the_results": {"notes": ["Every transition is moved up by 0.70 eV, which makes the least direct gap 3.22 eV, as in HSE06. That is also its band gap.", "The transition across r²SCAN+U's least direct gap, at M, is weak: its Kane energy 2|p|²/m is 0.13 eV, as a mean over polarisations (0.15 across c and 0.09 along c). That is summed over the 6 transitions within about 0.03 eV of the lowest. No transition at that point up to 3.0 eV higher has a mean Kane energy of 1 eV.", "The polarisations' onsets lie close together: their spread, from where one reaches 1 per μm to where all do, is 0.01 eV.", "Up to 10 eV, the mean ε₂, smoothed by 0.1 eV, has peaks of 1.2 at 3.7 eV, 3.2 at 7.6 eV, 3.2 at 8.5 eV and 3.5 at 9.4 eV.", "The remaining notes are on the crystal's structure and ground state.", "The magnetic order is undecided, since the lowest states are too close to rank with confidence. The spins lie 7.7 Å or more apart and hardly couple, so they would be paramagnetic at all but the lowest temperatures.", "The gap depends on the order: in r²SCAN+U and on the same k-points, another state, with opposed spins and no net moment, has a gap that is 0.05 eV wider."]}, "run_times": {"this_property": ["HSE06 single point with band energies, 2 runs (18 atoms, 18 k-points, bands at 3 k-points, spin-polarised): 3.8 to 4.3 min each on 32 vCPUs (Intel Xeon).", "PBEsol+U single point, 7 runs (18 atoms, 2×2×2 k-mesh, spin-polarised): 21 s to 7.2 min each on 4 vCPUs (Intel Xeon), summing to 25 min.", "PBEsol+U search for the lowest filling of the orbitals (18 atoms, 2×2×2 k-mesh, spin-polarised, light settings): 12 min on 4 vCPUs (Intel Xeon).", "r²SCAN+U single point with independent-particle optics, 2 runs (18 atoms, 75 k-points, spin-polarised): 79 s (1 k-point for the optics, 78 empty bands) and 19 min (144 empty bands, k·p interpolation between the k-points) on 16 vCPUs (Intel Xeon).", "Together these used 12 vCPU-hours."]}}